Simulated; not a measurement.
{"formula": "YRh4Ge2", "space_group": "Pnma", "property": "phonon-limited electrical resistivity", "method": {"name": "Harmonic phonons and their coupling to the electrons by linear response in PBEsol, without spin–orbit coupling, and then the Boltzmann equation, whose result our own script scales to the converged plasma energy", "program": "dft", "known_error": "In our tests on 16 compounds, which were without spin–orbit coupling, it gave 0.45 to 1.6 times the measured resistivities, and typically 0.75 times."}, "notes": ["The mesh of phonons stands for a supercell 11 Å wide. The electrons' smearing of 0.4 eV, with which the phonons were calculated, can hide a weak charge-density wave. For the sums over the Fermi surface, the phonons and their coupling were interpolated onto a much denser mesh.", "The resistivity that is given without an axis is the inverse of the conductivity's mean over directions, the mean free path is a mean too, and the plasma energy a root mean square.", "In our tests on 19 superconductors, which were without spin–orbit coupling, λ in PBEsol missed the value inferred from experiment by a factor of 1.4 on average.", "It's in PBEsol since the DFT code's linear response in r²SCAN, as we've set it up, could have outlasted the time that we give a run."], "caution": "Some of these results are doubtful; see the notes after them.", "values": {"resistivity_300K_microohm_cm": 75, "resistivity_by_axis_300K_microohm_cm": {"a": 130, "b": 43, "c": 110}, "resistivity_rise_300K_percent_per_K": 0.36, "resistivity_77K_microohm_cm": 13, "resistivity_of_8nm_wire_along_best_of_three_axes_300K_microohm_cm": 58, "current_weighted_mean_free_path_300K_nm": 5.3, "drude_lifetime_300K_fs": 16, "electronic_thermal_conductivity_by_wiedemann_franz_300K_W_per_m_K": 9.8, "plasma_energy_eV": 2.0, "plasma_energy_by_axis_eV": {"a": 1.4, "b": 2.7, "c": 1.6}, "root_mean_square_fermi_speed_1e6_m_per_s": 0.24, "states_of_both_spins_at_fermi_level_per_eV_per_atom": 0.39, "electron_phonon_coupling_lambda": 0.27, "transport_electron_phonon_coupling": 0.26, "phonon_energy_below_which_half_of_the_transport_coupling_lies_meV": 13, "phonon_energy_below_which_half_of_the_resistivity_at_77K_lies_meV": 12}, "structure": {"cell": {"a": 11.398, "b": 4.182, "c": 9.128}, "sites": [["Y", "4c", 0.1741, 0.25, 0.1503], ["Rh", "4c", 0.0021, 0.25, 0.8847], ["Rh", "4c", 0.1543, 0.25, 0.4963], ["Rh", "4c", 0.2308, 0.25, 0.8129], ["Rh", "4c", 0.4388, 0.25, 0.1719], ["Ge", "4c", 0.3617, 0.25, 0.4147], ["Ge", "4c", 0.4414, 0.25, 0.8818]], "relaxed_in": "r²SCAN", "starting_structure": "a calculated one from the Materials Project"}, "ground_state": {"method": "r²SCAN", "program": "dft", "energy_above_hull_meV_per_atom": 0, "magnetic_order": "none"}, "notes_on_the_results": {"notes": ["The values aren't for the structure given, but for the one to which it relaxes again in PBEsol, where its volume is 1.8% smaller.", "In μΩ cm, the resistivity is 1207 times the transport coupling, λ_tr, over the square of the plasma energy in eV, times 0.97 for how fully 300 K excites the phonons, and times 0.97 for the rest: the current favours the states that scatter least, and the bands change within kT of the Fermi level. The rise with temperature and the value at 77 K are by Ziman's formula, which at 77 K lay 10 to 80% above the full Boltzmann equation in our tests.", "The wire is a square one along b, the best of three directions at right angles, whose walls scatter every electron diffusely. Wires in other directions may differ: in our two tests on cubic metals, they gave up to 7% more in NiAl, and about twice as much in ReO₃.", "The mean free path isn't scaled to the converged plasma energy, and its convergence with the mesh for the Fermi surface wasn't checked. With an eighth of the points on the mesh for the Fermi surface, the resistivity comes out within 1%, and the wire's differs by under 1%. The full mesh's density of states is within 3% of the converged one. The phonons' own mesh wasn't refined. At q = (0, 0, 0.5), q = (0, 0.5, 0.5), q = (0.5, 0, 0), q = (0.5, 0, 0.5), q = (0.5, 0.5, 0) and q = (0.5, 0.5, 0.5) in the reciprocal axes of the cell that is given, where a distortion would double the primitive cell, the phonons are merely interpolated, so an instability there could be missed."]}, "run_times": {"this_property": ["PBEsol single point (28 atoms, 24 k-points): 29 s on 4 vCPUs (Intel Xeon).", "PBEsol single point (28 atoms, 216 k-points): 17 s on 16 vCPUs (Intel Xeon).", "PBEsol relaxation (28 atoms, 96 k-points, 6 steps): 37 s on 16 vCPUs (Intel Xeon).", "PBEsol DFPT electron–phonon coupling with its ground state, Boltzmann resistivity and Eliashberg equations (28 atoms, 108 k-points, 4-point q-mesh, 2,048-point fine k- and q-mesh): 3.0 h on 60 vCPUs (Intel Xeon).", "Together these used 179 vCPU-hours."]}}